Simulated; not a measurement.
{"formula": "BaPd4B", "space_group": "Pnma", "property": "Bader charges", "method": {"name": "r²SCAN, with Bader's analysis of the density", "program": "our DFT code", "known_error": "In our tests on over 100 crystals, our DFT code's and VASP's mean charges of an element differed by 0.01 e in the median, and by about 0.3 e at most, in perchlorates, where our DFT code's match a calculation with all the electrons."}, "notes": ["A Bader charge is not an oxidation state: in a salt it's usually smaller, and in an alloy it also counts how the atoms share the space.", "Our own script averages the atoms' charges, and gives any maximum of the density on a bond between two like atoms of a non-metal or metalloid to those atoms.", "Electrons between the atoms, as in an electride, count as an atom's unless the density has a maximum there."], "values": {"mean_charges_e": {"Ba": 1.26, "Pd": -0.36, "B": 0.18}, "mean_basin_volumes_Å3": {"Ba": 23.2, "Pd": 18.5, "B": 7.3}}, "structure": {"cell": {"a": 6.14, "b": 5.642, "c": 12.064}, "sites": [["Ba", "4c", 0.1862, 0.25, 0.1645], ["Pd", "4c", 0.1077, 0.25, 0.7323], ["Pd", "4c", 0.4364, 0.25, 0.5595], ["Pd", "8d", 0.1664, 0.506, 0.4185], ["B", "4c", 0.097, 0.25, 0.5517]], "relaxed_in": "r²SCAN", "starting_structure": "a calculated one from the Materials Project"}, "ground_state": {"method": "r²SCAN", "program": "our DFT code", "energy_above_hull_meV_per_atom": 0, "magnetic_order": "none"}, "run_times": {"this_property": ["Our DFT code, r²SCAN single point with Bader charges (24 atoms, 216 k-points): 43 s on 16 vCPUs (AMD EPYC)."]}}